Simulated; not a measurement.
{"series": "A metal's adatom takes a ligand from the terrace and desorbs (the metal and its face: Ti on Ti(0001); the atoms of that element that it already has: 3; its other ligands, which are O atoms: 0; the atoms of that element on the cell's terrace: 4)", "what_changes": "the element that it takes", "about": "These values are gathered from the members' own records, and the series may have further members that aren't given here. A pair of members is compared in the methods that have both. The methods disagree on it if two put it in opposite orders, each by more than any stated margin, and it's otherwise too close to tell if one is within that margin. Signs are counted likewise. A percentage is null where the mean size is within the margin. Agreement between methods doesn't show that they're right.", "quantities": [{"quantity": "the barrier to the ligand's uptake, from the lowest earlier minimum, in eV", "methods_and_checks": ["Plane-wave PAW DFT on slabs in the DFT code, with no zero-point terms. A learned potential proposed the structures, r²SCAN+rVV10 converged them, and any other method is a single point on those. This sort of step hasn't been checked against measurements. In a related check of 14 measured bonds of H, O, Cl and I atoms to metals, r²SCAN+rVV10 overbound by a mean 12% (28% in the four with a halogen), where RPBE erred by 5%. The methods' agreement is therefore also counted without them. Each member's path starts from just one arrangement. So a difference of several tenths of an eV, or as much as a barrier itself, may only reflect the side from which the ligand comes, or a missed path."], "members": [{"member": "F", "note": "Its own record lists a doubt. The barrier counts from before a move of 2.0 Å to the path's start, whose own saddle wasn't located. ", "r²SCAN+rVV10": 0.65, "rev-vdW-DF2": 0.63, "RPBE": 0.79}, {"member": "Cl", "note": "Only a part of the step has a saddle. It counts from a form of the surface 0.27 eV below the prepared one. One of its adsorbed product's ligands still sits in a hollow of the terrace."}, {"member": "Br", "note": "Its own record lists a doubt. Its saddle is very loose, or another motion's. It counts from a form of the surface 0.33 eV below the prepared one. One of its adsorbed product's ligands still sits in a hollow of the terrace. ", "r²SCAN+rVV10": 0.39, "RPBE": 0.33}, {"member": "I", "note": "Its own record lists a doubt. One of its adsorbed product's ligands still sits in a hollow of the terrace. The barrier counts from before a move of 1.8 Å to the path's start, whose own saddle wasn't located. ", "r²SCAN+rVV10": 0.47, "RPBE": 0.38}]}, {"quantity": "the reaction energy of the ligand's uptake, to the lowest adsorbed product found, in eV", "methods_and_checks": ["Plane-wave PAW DFT on slabs in the DFT code, with no zero-point terms. A learned potential proposed the structures, r²SCAN+rVV10 converged them, and any other method is a single point on those. This sort of step hasn't been checked against measurements. In a related check of 14 measured bonds of H, O, Cl and I atoms to metals, r²SCAN+rVV10 overbound by a mean 12% (28% in the four with a halogen), where RPBE erred by 5%. The methods' agreement is therefore also counted without them."], "members": [{"member": "F", "note": "Its own record lists a doubt.", "r²SCAN+rVV10": 0.35, "rev-vdW-DF2": 0.4, "RPBE": 0.59}, {"member": "Cl", "note": "Its own record lists a doubt. It counts from a form of the surface 0.27 eV below the prepared one. One of its adsorbed product's ligands still sits in a hollow of the terrace.", "r²SCAN+rVV10": 0.3, "rev-vdW-DF2": 0.27, "RPBE": 0.3}, {"member": "Br", "note": "Its own record lists a doubt. It counts from a form of the surface 0.33 eV below the prepared one. One of its adsorbed product's ligands still sits in a hollow of the terrace.", "r²SCAN+rVV10": 0.29, "rev-vdW-DF2": 0.31, "RPBE": 0.31}, {"member": "I", "r²SCAN+rVV10": 0.27, "RPBE": 0.32}]}, {"quantity": "the desorption energy of the lowest adsorbed product found, in eV", "methods_and_checks": ["Plane-wave PAW DFT on slabs in the DFT code, with no zero-point terms. A learned potential proposed the structures, r²SCAN+rVV10 converged them, and any other method is a single point on those. This sort of step hasn't been checked against measurements. In a related check of 14 measured bonds of H, O, Cl and I atoms to metals, r²SCAN+rVV10 overbound by a mean 12% (28% in the four with a halogen), where RPBE erred by 5%. The methods' agreement is therefore also counted without them."], "members": [{"member": "F", "note": "Its own record lists a doubt.", "r²SCAN+rVV10": 3.99, "rev-vdW-DF2": 3.96, "RPBE": 2.44}, {"member": "Cl", "note": "Its own record lists a doubt. One of its adsorbed product's ligands still sits in a hollow of the terrace.", "r²SCAN+rVV10": 5.43, "rev-vdW-DF2": 5.52, "RPBE": 3.23}, {"member": "Br", "note": "Its own record lists a doubt. One of its adsorbed product's ligands still sits in a hollow of the terrace.", "r²SCAN+rVV10": 5.82, "rev-vdW-DF2": 5.73, "RPBE": 3.48}, {"member": "I", "r²SCAN+rVV10": 6.22, "rev-vdW-DF2": 6.31, "RPBE": 3.55}], "agreement": {"margin": 0.03, "rev-vdW-DF2 against r²SCAN+rVV10": {"on_each_member's_sign": {"agree": 4, "disagree": 0}, "on_each_pair's_order": {"agree": 6, "disagree": 0}, "mean_difference": 0.015, "mean_absolute_difference_as_percent_of_the_mean_size": 1.4, "mean_absolute_difference_in_changes_between_members_as_percent_of_their_mean_size": 9.3}, "RPBE against r²SCAN+rVV10": {"on_each_member's_sign": {"agree": 4, "disagree": 0}, "on_each_pair's_order": {"agree": 6, "disagree": 0}, "mean_difference": -2.19, "mean_absolute_difference_as_percent_of_the_mean_size": 40.8, "mean_absolute_difference_in_changes_between_members_as_percent_of_their_mean_size": 49.4}}}, {"quantity": "the reaction energy, to the product in the gas, in eV", "methods_and_checks": ["Plane-wave PAW DFT on slabs in the DFT code, with no zero-point terms. A learned potential proposed the structures, r²SCAN+rVV10 converged them, and any other method is a single point on those. This sort of step hasn't been checked against measurements. In a related check of 14 measured bonds of H, O, Cl and I atoms to metals, r²SCAN+rVV10 overbound by a mean 12% (28% in the four with a halogen), where RPBE erred by 5%. The methods' agreement is therefore also counted without them."], "members": [{"member": "F", "note": "Its own record lists a doubt.", "r²SCAN+rVV10": 4.34, "rev-vdW-DF2": 4.36, "RPBE": 3.03}, {"member": "Cl", "note": "Its own record lists a doubt. It counts from a form of the surface 0.27 eV below the prepared one. One of its adsorbed product's ligands still sits in a hollow of the terrace.", "r²SCAN+rVV10": 5.73, "rev-vdW-DF2": 5.79, "RPBE": 3.52}, {"member": "Br", "note": "Its own record lists a doubt. It counts from a form of the surface 0.33 eV below the prepared one. One of its adsorbed product's ligands still sits in a hollow of the terrace.", "r²SCAN+rVV10": 6.12, "rev-vdW-DF2": 6.05, "RPBE": 3.8}, {"member": "I", "note": "Its own record lists a doubt. One of its adsorbed product's ligands still sits in a hollow of the terrace.", "r²SCAN+rVV10": 6.49, "rev-vdW-DF2": 6.66, "RPBE": 3.87}], "agreement": {"margin": 0.03, "rev-vdW-DF2 against r²SCAN+rVV10": {"on_each_member's_sign": {"agree": 4, "disagree": 0}, "on_each_pair's_order": {"agree": 6, "disagree": 0}, "mean_difference": 0.045, "mean_absolute_difference_as_percent_of_the_mean_size": 1.4, "mean_absolute_difference_in_changes_between_members_as_percent_of_their_mean_size": 11.1}, "RPBE against r²SCAN+rVV10": {"on_each_member's_sign": {"agree": 4, "disagree": 0}, "on_each_pair's_order": {"agree": 6, "disagree": 0}, "mean_difference": -2.12, "mean_absolute_difference_as_percent_of_the_mean_size": 37.3, "mean_absolute_difference_in_changes_between_members_as_percent_of_their_mean_size": 59.1}}}]}